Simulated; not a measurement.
{"formula": "KAuF6", "space_group": "R-3m", "property": "surface energy and band edges", "of": {"face": "(1 0 -1 0)", "termination": "F, with 2 F at 0.76 Å and KAu at 1.52 Å beneath it as cut"}, "method": {"name": "r²SCAN on a slab, with HSE06 for the band edges that are marked so", "program": "dft", "known_error": "In our tests on ten faces, ionisation energies were on average 0.4 eV off in HSE06 and 0.8 in r²SCAN, and up to 1.1 and 1.7 too low (MgO), and seven faces' affinities 0.3 and 0.4 eV off on average, and up to 0.9 and 1.2; the surface energy is untested."}, "notes": ["The band edges are the crystal's own, and leave out the face's states in the gap.", "The cut isn't flat, but goes round some atoms.", "The cut breaks 14.5 K–F (2.86 Å) bonds per nm², for the two new faces together.", "The slab is bare and stoichiometric. A learned potential (PET-OMat) chose its cut and starting positions, from which r²SCAN relaxed it, with its middle held. A reconstruction may have been missed.", "The values leave out spin–orbit coupling.", "The remaining notes are on the crystal's structure and ground state.", "A real form can lie above another if it is made at high pressure or temperature. DFT can also misrank two forms, as r²SCAN puts rutile above anatase, and hcp Co above bcc.", "In our tests on compounds of Rh, Ir, Pd, Pt or Au with oxygen or a halogen, the gap in r²SCAN was typically 30 to 50% narrower than HSE06's, which may itself be too wide."], "caution": "Some of these results are doubtful; see the notes after them.", "structure": {"cell": {"a": 7.596, "c": 7.254}, "sites": [["K", "3a", 0, 0, 0], ["Au", "3b", 0, 0, 0.5], ["F", "18h", 0.1157, 0.8843, 0.659]], "relaxed_in": "r²SCAN", "starting_structure": "a measured one from the Crystallography Open Database", "slab": {"atoms": 64, "thickness_A": 17.5, "surface_cell": {"a": 7.25, "b": 7.6, "gamma": 90.0}}}, "values": {"surface_energy_J_per_m2": 0.13, "ionisation_energy_eV": 9.59, "electron_affinity_eV": 6.88, "ionisation_energy_hse06_eV": 10.85, "electron_affinity_hse06_eV": 6.5, "gap_at_face_eV": 2.61, "filled_surface_states_above_valence_top_eV": 0.1, "tensile_surface_stress_averaged_over_directions_N_per_m": 0.2, "outer_atoms_move_out_from_slab_middle_A": {"F": 0.01}}, "ground_state": {"method": "r²SCAN", "program": "dft", "energy_above_hull_meV_per_atom": 6, "magnetic_order": "none"}, "notes_on_the_results": {"notes": ["The face is weakly bound and r²SCAN lacks long-range dispersion forces, so its surface energy may be too low.", "The remaining notes are on the crystal's structure and ground state.", "The crystal lies 6 meV per atom above another structure of this formula, one from our own calculations in space group R-3."]}, "run_times": {"this_property": ["The learned potential PET-OMat, first guess at the structure, which DFT may not use (8 atoms): 8 s on 4 vCPUs (AMD EPYC).", "The learned potential PET-OMat, screening and relaxations of candidate slabs, 3 runs (at most 128 atoms): from 63 s (1 face) to 6.0 min (13 faces) on 16 vCPUs, summing to 9.3 min.", "r²SCAN relaxation in a fixed cell, 6 runs (cell with vacuum): from 11 s (24 atoms, 12 k-points, 5 steps) to 34 s (64 atoms, 9 k-points, 4 steps) on 16 vCPUs, summing to 2.3 min.", "r²SCAN single point, 8 runs: from 8 s (8 atoms, 112 k-points) to 50 s (32 atoms, 6 k-points, cell with vacuum) on 4 vCPUs (Intel Xeon), summing to 3.3 min.", "r²SCAN single point, 4 runs (cell with vacuum): from 15 s (40 atoms, 9 k-points) to 32 s (48 atoms, 12 k-points) on 16 vCPUs, summing to 82 s.", "r²SCAN single point with band energies, 3 runs (cell with vacuum): from 41 s (40 atoms, 16 k-points, bands at 29 k-points) to 50 s (64 atoms, 9 k-points, bands at 16 k-points) on 16 vCPUs (Intel Xeon), summing to 2.2 min.", "r²SCAN single point with band energies, 2 runs (8 atoms, bands at 1 k-point): 6 s (5×5×5 k-mesh) and 9 s (4×4×4 k-mesh) on 4 vCPUs (Intel Xeon).", "HSE06 single point with band energies (8 atoms, 5×5×5 k-mesh, bands at 2 k-points): 22 s on 16 vCPUs (Intel Xeon).", "HSE06 single point, 3 runs (cell with vacuum): from 17 s (24 atoms, 6 k-points) to 64 s (40 atoms, 4 k-points) on 16 vCPUs (Intel Xeon), summing to 1.9 min.", "Together these used 4.9 vCPU-hours.", "These runs were for 3 cuts of its faces together."]}}